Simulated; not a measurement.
{"formula": "Ca2CrO3(PO4)", "space_group": "Cm", "property": "refractive index and optical absorption", "method": {"name": "r²SCAN+U by independent particles, moved to HSE06's gap, without excitons, local fields, phonons or spin–orbit coupling", "program": "dft", "known_error": "We have no test on magnets, and in our tests on 54 other crystals with direct gaps over 1.2 eV, it missed the refractive index measured below the gap by 3% on average."}, "notes": ["The onsets share the error of HSE06's gap. In our tests on 44 magnetic insulators of 3d metals, HSE06 missed the measured gap, mostly an edge of absorption, by 0.7 eV on average, and was usually too wide.", "Coordinates of k are in the reciprocal axes of the conventional cell.", "The remaining notes are on the crystal's structure and ground state.", "r²SCAN+U can choose the wrong magnetic order, or give one to a crystal that really has none."], "caution": "Some of these results are doubtful; see the notes after them.", "structure": {"cell": {"a": 7.051, "b": 9.156, "c": 4.79, "beta": 101.15}, "sites": [["Ca", "4b", 0, 0.1958, 0], ["Cr", "2a", 0.2874, 0, 0.5829], ["P", "2a", 0.7276, 0, 0.4124], ["O", "2a", 0.1395, 0, 0.2708], ["O", "2a", 0.5249, 0, 0.5069], ["O", "2a", 0.8782, 0, 0.6884], ["O", "4b", 0.2375, 0.3616, 0.2355], ["O", "4b", 0.2663, 0.148, 0.7811]], "relaxed_in": "r²SCAN+U (U = 1 eV on Cr)", "starting_structure": "a calculated one from the Open Quantum Materials Database"}, "values": {"refractive_index_at_long_wavelengths": 1.79, "electronic_permittivity": 3.19, "refractive_index_at_589_nm": 1.83, "refractive_index_at_589_nm_by_polarisation": {"at 33° from a": 1.78, "along b": 1.85, "at 45° from c": 1.86}, "birefringence_at_long_wavelengths": 0.069, "birefringence_at_589_nm": 0.08, "abbe_number": null, "onset_of_direct_absorption_at_1_per_μm_eV": 2.53, "onset_above_band_gap_eV": 0.19, "onset_of_direct_absorption_at_10_per_μm_eV": 4.33, "direct_absorption_at_589_nm_per_μm": 0, "efficiency_of_an_ideal_solar_cell_0.5_μm_thick_by_direct_absorption_percent": 4.6}, "ground_state": {"method": "r²SCAN+U", "program": "dft", "energy_above_hull_meV_per_atom": 98, "magnetic_order": "ferromagnetic", "kind_of_order_is_decided_in_this_method": false}, "notes_on_the_results": {"notes": ["Every transition is moved up by 1.74 eV, which makes the least direct gap 2.44 eV, as in HSE06. The band gap in HSE06 is 2.34 eV, and without phonons nothing is absorbed between the two.", "The transition across r²SCAN+U's least direct gap, at the zone-boundary point k = (0, 1, 0), is forbidden or nearly so: its Kane energy 2|p|²/m is under 0.01 eV. No transition at that point up to 3.0 eV higher has a mean Kane energy of 1 eV.", "Some polarisation reaches 1 per μm at 2.45 eV, but from 2.91 to 3.76 eV none does, and only at 4.25 eV do they all. The first polarisation lies along b and the last along b, 0° apart. In between, the strongest absorption falls back to 0.00 per μm, at 3.19 eV.", "Up to 9 eV, the mean ε₂, smoothed by 0.1 eV, has 5 peaks, of which the lowest in energy and the most prominent are 1.5 at 4.6 eV, 1.4 at 5.7 eV, 2.7 at 6.6 eV and 3.1 at 7.3 eV.", "The mean index rises by 0.0318 from 656 to 486 nm, for an Abbe number of 26.2, which doesn't count, since the crystal absorbs at or near those wavelengths.", "Sunlight (AM1.5G) offers 8.3 mA/cm² above the band gap of 2.34 eV, of which a film 500 nm thick on a mirror, with no reflection at its front, absorbs 2.5 by direct transitions. With only the radiative loss of a perfect absorber with that gap, a film's efficiency would be 4.6%. That is as uncertain as the absorption near the edge.", "The shift exceeds the gap that it corrects, so the strength of the absorption near the edge is uncertain. Where that absorption is strong, the index is uncertain too, even at long wavelengths. In a magnet one shift for all transitions is crude, and those within an ion's own shell, which colour many such crystals, are missing.", "A weaker band lies below the main absorption, and the onset at 1 per μm may be either's.", "The remaining notes are on the crystal's structure and ground state.", "The magnetic order is undecided, since the lowest states are too close to rank with confidence.", "The gap depends on the order: in r²SCAN+U and on the same k-points, another state, with opposed spins and no net moment, has a gap that is 0.24 eV wider.", "In our tests on oxides of tetravalent or pentavalent Cr, so narrow a gap in r²SCAN with a U was typically a quarter of HSE06's. So it may be several times too narrow, though the only one that we could set against measurement was too wide."]}, "run_times": {"this_property": ["HSE06 single point with band energies (11 atoms, 54 k-points, bands at 6 k-points, spin-polarised): 34 s on 16 vCPUs (AMD EPYC).", "r²SCAN+U single point with independent-particle optics (11 atoms, 288 k-points, 90 bands, k·p interpolation between the k-points, spin-polarised): 53 s on 16 vCPUs (AMD EPYC).", "r²SCAN+U single point with independent-particle optics (11 atoms, 288 k-points, 1 k-point for the optics, 30 empty bands, spin-polarised): 37 s on 16 vCPUs (AMD EPYC).", "Together these used 33 vCPU-minutes."]}}